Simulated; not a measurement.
{"formula": "Ba12Au6Zn", "space_group": "Im-3", "property": "magnetic ground state among collinear orders", "method": {"name": "r²SCAN", "program": "dft", "known_error": "On metals with no moment on V to Ni or in an f shell in our tests, it told rightly whether a magnet has a net moment or is an antiferromagnet in 4 of 7, gave moments to 7 of 18 that have no magnetic order, and made weak magnets' moments several times too large. Its competing phases and elements may have used any of our builds. Put on one zero, their energies agreed within 0.13 meV per atom in nine of ten, but about one magnetic run in fifty ended in another state."}, "notes": ["The moments are spins alone, and a site's is that within a sphere whose radius is about 0.4 of its atom's shortest bond.", "The values with spin–orbit coupling rest on a further run, with no atom moved and the spins started along c. All the others leave it out.", "The polarisation is averaged over about 0.1 eV.", "r²SCAN can give a metal moments that are too large, or that the real one lacks, and can choose the wrong order."], "caution": "Some of these results are doubtful; see the notes after them.", "structure": {"cell": {"a": 11.687}, "sites": [["Ba", "24g", 0, 0.1774, 0.3081], ["Au", "12e", 0.1262, 0, 0.5], ["Zn", "2a", 0, 0, 0]], "relaxed_in": "r²SCAN", "starting_structure": "a calculated one from the Alexandria database"}, "values": {"magnetic_order": "ferromagnetic", "kind_of_order_is_decided_in_this_method": true, "net_moment_μB_per_formula_unit": 2.16, "magnetisation_T": 0.032, "site_moments_μB": {"Zn": 0.51}, "spin_polarisation_at_fermi_level_percent": 6, "with_spin_orbit": {"sizes_of_spin_moments_μB": {"Zn": 0.53}, "net_spin_moment_μB_per_formula_unit": 2.29}, "without_it_on_the_same_k_points": {"sizes_of_spin_moments_μB": {"Zn": 0.52}, "net_spin_moment_μB_per_formula_unit": 2.1}, "list_of_orders": [{"order": "parallel spins", "energy_meV_per_magnetic_atom": 0}, {"order": "spins opposed in 1/4 of the Zn–Zn pairs at 10.12 Å", "energy_meV_per_magnetic_atom": 12.8}, {"order": "spins opposed in all of the Zn–Zn pairs at 10.12 Å", "energy_meV_per_magnetic_atom": 22}, {"order": "spins opposed in half of the Zn–Zn pairs at 10.12 Å", "energy_meV_per_magnetic_atom": 48}]}, "ground_state": {"method": "r²SCAN", "program": "dft", "energy_above_hull_meV_per_atom": 49}, "notes_on_the_results": {"notes": ["By their coarse meshes of k-points, the list's energies can be several meV off.", "This is the lowest state found from five collinear starts. The list's distances and energies, per Zn, are from rougher runs with fewer k-points, on the structure relaxed from parallel spins. With the two compared states relaxed and with the full k-points, the best other state lies 5.8 meV per Zn higher. Most of the moment lies outside the spheres of the atoms that count as magnetic, so these energies aren't couplings between those atoms' spins. The best other state turns over less often than the simplest orders do, as with two layers up and two down, or unevenly, as with one spin in four. Against parallel spins, the lowest of the simplest lies at +22 meV per Zn in the rougher runs. The list leaves out the state without moments, which lies at +293."]}}